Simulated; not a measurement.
{"material": "amorphous Si₆₀Sr₄₀ oxynitride with 28% N", "family": "silicate, aluminate and oxynitride glasses", "design": {"Al": 0, "Mg": 0, "Sr": 40, "La": 0, "Y": 0, "Sc": 0, "Ta": 0, "Ti": 0, "nitrogen": 28}, "nominal_atomic_percent": {"Si": 24.96, "Sr": 16.64, "O": 42.04, "N": 16.35}, "method": "A learned potential (a NEP fitted to r²SCAN) cooled 16 melts of about 402 atoms from 3884 K at 7 K/ps in LAMMPS. Anions were kept from pairing in the melts, and any percentage of N in the name is of the anions. The densities and neighbours are the potential's, at 300 K, over the 16 that stayed amorphous. The mean coordination counts the anions around a cation, which lie within 2.1 Å of Si and 3.3 Å of Sr, or 0.1 Å more for nitrogen. The neighbours are counted in the same way. The rest are means over small cells, which the potential quenched faster. r²SCAN in the DFT code relaxed the atoms without spin, in a cell whose volume the potential had set, and HSE06 was run on the result. A gap lies between a cell's highest filled and lowest empty levels at Γ, so tail and defect states count. The formation energy is from the elements' crystals and O₂ and N₂ molecules, with no correction. The quench is many orders of magnitude faster than any real melt's, and the glass has no hydrogen or pores, so a deposited film may be denser or lighter. This composition may crystallise, unmix or lose nitrogen when it is really melted.", "check_against_measurements": {"summary": "This method's density was compared with 56 measurements on bulk silicate, aluminate and oxynitride glasses, of which 23 were new after the potential's last refit. It was 4% low on average and 11% low at worst, in the only glass with Ta, and a change between two glasses was off by 3.7% (root mean square). Only one glass had Ti, and every one with nitrogen also had Mg, Sr, Sc, Y or La. The number density is the same quantity over the known mean mass, so it has the same errors. No deposited film was compared, and nor was any gap, formation energy or coordination number.", "properties": {"density": {"bar": "met", "least_change_taken_as_resolved": "8%"}, "number density": {"bar": "met", "least_change_taken_as_resolved": "8%"}}}, "density_g_per_cm3": {"mean": 3.493, "standard_error": 0.01}, "atoms_per_nm3": {"mean": 68.722, "standard_error": 0.184}, "mean_coordination": {"mean": 5.176, "standard_error": 0.013}, "formation_energy_ev_per_atom": {"mean": -2.542, "standard_error": 0.013}, "r2scan_gap_ev": {"mean": 3.375, "standard_error": 0.068}, "hse06_gap_ev": {"mean": 4.244, "standard_error": 0.071}, "each_glass_density_g_per_cm3": [3.461, 3.575, 3.486, 3.517, 3.433, 3.451, 3.52, 3.516, 3.52, 3.487, 3.495, 3.51, 3.471, 3.452, 3.539, 3.449], "neighbours": {"Si": {"O": {"number": 2.463, "distance_angstrom": 1.658}, "N": {"number": 1.538, "distance_angstrom": 1.718}}, "Sr": {"O": {"number": 5.338, "distance_angstrom": 2.672}, "N": {"number": 1.603, "distance_angstrom": 2.834}}}, "small_cells": {"asked": 6, "relaxed": 6, "with_hse06": 6, "whose_relaxation_ended_early": 0, "with_crystalline_order": 0}, "run_times": ["a learned potential's quench at 7 K/ps in LAMMPS, 4 melts to a run, 4 runs (401 to 404 atoms): 3,618 to 4,877 s each on 4 vCPUs (AMD EPYC).", "a learned potential's quench of 6 small cells in LAMMPS (84 atoms): 169 s on 4 vCPUs (Intel Xeon).", "r²SCAN relaxation, 6 runs (77 to 84 atoms): 27 to 101 s each on 16 vCPUs (AMD EPYC, Intel Xeon).", "r²SCAN single point, 6 runs (77 to 84 atoms): 6 to 11 s each on 16 vCPUs (AMD EPYC).", "HSE06 single point, 6 runs (77 to 84 atoms): 13 to 27 s each on 16 vCPUs (AMD EPYC)."]}